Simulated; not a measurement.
{"material": "amorphous SiO₂/largely crystalline HfO₂ with an oxide layer of 50% In and 50% La, at 10.9×10¹⁴ cations/cm²", "family": "thinner and thicker dipole layers between amorphous silica and largely crystalline hafnia", "design": {"dopant": "In", "codopant": "La", "share": 50, "cations": 12}, "added_cations_1e14_per_cm2": {"In": 5.44, "La": 5.44}, "method": "Learned potentials made this structure. NEP89 quenched the two films, and PET-MAD relaxed them, and then, with every mass set to 25 u, melted the middle of the stack at 5000 K, held it at 3200 K for 4.5 ps, cooled it to 1400 K in 9 ps and then to 100 K, and relaxed it. r²SCAN at 500 eV (PAW, Γ point, dipole correction) then relaxed it for up to 12 steps, towards 0.12 eV/Å. Atoms tagged 0 stayed where the potentials put them, and those tagged 2 moved as one body. The undoped stacks' and crystalline oxides' values were calculated beforehand in the DFT code, with the same PAW files. A threshold shift is the vacuum step of a blank, which is the same stack with a layer of HfO₂, less this stack's. The blank's layer has as many cations as this one. What HSE06 adds to the blank is taken from a blank with eight. No cell was tested for whether bonds still join the silica to the hafnia.", "check_against_measurements": "At this dose the method failed its check. With La, Al and Y, mean shifts from the blank were 0.37 V off, where predicting no shift gives 0.29, though the three came out in the measured order. From the stack with no layer, which wasn't the check's zero, they were 0.20 V off. The measured values were interpolated or scaled from other doses, and the other elements and quantities are unchecked at this one. No measured shift was compared for In. Measured with La alone, in other stacks: −55 mV for each 10¹⁴/cm² (Suarez-Segovia et al., IEEE Electron Device Letters), and −0.35 V from a cap of unknown dose (Sato et al., VLSI Symposium 2008).", "limits": "There is no silicon channel, gate metal or fixed charge, and the layer was put at the interface by hand. The potentials have no explicit long-range electrostatics. PET-MAD's energies favour large dipoles more than r²SCAN's do, so it probably exaggerates differences between layers. The slab's free faces can set its gap. The melt's height is fixed by an assumed volume for each oxide, which the added thickness mostly repeats.", "note": "This is one small glass. Its step scatters from glass to glass by 0.6 to 1.2 V, depending on the layer, so only the mean of many is a prediction. A state's shares are as the DFT code divides it among the atoms, and another division would give other shares.", "zero_of_the_shifts": "The blank only adds HfO₂ to HfO₂, which should shift nothing, yet its vacuum step lies 0.41 ± 0.05 V from that of the stack with no layer, for an unknown cause. So the zero of these shifts is unsure by about that much, and those from the blank were mostly more negative than the measured ones.", "threshold_shift_of_all_cells_V": {"mean": -0.712, "standard_error": 0.066, "cells": 126, "mean_from_the_stack_with_no_layer": -0.309}, "r2SCAN": {"vacuum_step_hafnia_less_silica_eV": -1.253, "slab_gap_eV": 3.61, "highest_filled_state_shares": {"O": 0.95, "Si": 0.0, "Hf": 0.02, "In": 0.02, "La": 0.01}, "lowest_empty_state_shares": {"O": 0.59, "Si": 0.03, "Hf": 0.04, "In": 0.28, "La": 0.06}, "threshold_shift_V": -0.403, "largest_force_left_eV_per_angstrom": 0.117, "dopants": {"In": {"effective_coordination_number": 4.83, "oxygen_bond_angstrom": 2.128, "share_of_its_oxygens_on_Si": 0.27, "share_of_its_oxygens_on_Hf": 0.55}, "La": {"effective_coordination_number": 5.44, "oxygen_bond_angstrom": 2.428, "share_of_its_oxygens_on_Si": 0.46, "share_of_its_oxygens_on_Hf": 0.46}}, "Si_O_Si_bridges": 42, "oxygens_on_one_Si": 12, "O_O_bonds": 0}, "structure_from_the_learned_potentials": {"cell_angstrom": [10.5, 10.5, 30.0], "elements": "O O O O O O O O Si O Si O O O Si O Si O O Si O Si O O Si Si Si O O O Si O O O Si O Si O O O Si O O O O O O O O Si Si Si Si O Si O O O O Si O O Si O Si O Si O O O Si Si Hf O O Hf Hf O O O O Hf O O O O O Hf O Hf O O O O Hf O O Hf O Hf O Hf O O O O O O Hf O O O O Hf Hf Hf O Hf O O Hf O O O Hf O Hf O O O Hf Hf O O Hf O Hf O O O Hf O Hf O In O La O In O La O In O In O La O O O O La O La O O O La In O O O In O", "tags": "001010101101101100101000000111100101010101101000101000101111001110101011212122221212212111121121211212122211222212112122112122122122112111121211111111111111111111111111111111", "positions_angstrom": [[5.346, 7.885, 5.442], [6.791, 5.822, 5.843], [7.618, 9.948, 10.341], [0.037, 2.566, 6.658], [6.316, 6.244, 11.992], [3.437, 4.273, 8.077], [9.91, 8.838, 14.023], [1.665, 0.792, 5.69], [4.064, 8.591, 11.358], [7.389, 4.883, 9.966], [1.586, 2.216, 6.452], [9.618, 6.398, 13.468], [8.671, 1.752, 12.909], [2.336, 8.826, 7.188], [7.632, 0.842, 9.537], [1.665, 3.402, 9.8], [7.77, 0.373, 6.291], [4.191, 5.452, 5.819], [0.968, 2.379, 14.537], [1.474, 7.513, 7.665], [5.385, 3.825, 11.291], [8.383, 5.905, 6.112], [7.542, 0.557, 7.886], [5.347, 9.317, 7.639], [9.937, 8.491, 5.902], [5.214, 8.133, 8.753], [2.143, 9.734, 5.827], [1.255, 5.447, 11.364], [5.646, 8.761, 11.799], [4.051, 8.667, 9.736], [9.728, 1.718, 11.624], [5.153, 6.782, 7.838], [8.458, 3.424, 7.978], [2.927, 9.846, 15.128], [2.932, 2.97, 8.892], [4.532, 1.502, 12.27], [5.375, 6.476, 6.241], [8.288, 8.09, 11.92], [8.534, 5.994, 7.737], [3.131, 7.178, 11.539], [9.028, 3.075, 6.48], [7.674, 6.457, 15.601], [9.98, 4.908, 9.545], [8.937, 9.77, 5.992], [0.49, 7.89, 11.679], [9.098, 7.178, 5.366], [3.725, 9.862, 5.386], [1.899, 6.135, 6.885], [8.984, 1.573, 10.16], [8.52, 4.809, 8.848], [8.059, 9.951, 17.539], [2.922, 4.879, 6.646], [5.168, 9.394, 6.01], [10.449, 7.977, 7.357], [7.845, 2.978, 13.644], [0.84, 8.941, 5.123], [6.553, 7.798, 9.621], [10.34, 3.312, 11.664], [6.389, 1.677, 10.143], [0.538, 4.237, 10.525], [6.382, 10.398, 5.577], [2.355, 1.893, 7.839], [1.609, 6.998, 10.903], [3.966, 2.226, 9.811], [6.668, 4.794, 11.425], [8.192, 1.866, 5.783], [5.097, 2.243, 10.976], [2.261, 3.598, 5.854], [1.607, 7.222, 9.289], [8.988, 4.465, 5.628], [9.714, 7.854, 12.738], [7.06, 8.574, 10.959], [3.904, 2.4, 24.452], [3.711, 4.605, 17.295], [2.615, 4.153, 24.822], [5.117, 4.196, 18.829], [1.238, 4.152, 23.352], [0.116, 9.402, 23.055], [7.896, 5.895, 22.861], [7.89, 9.397, 22.86], [4.583, 9.085, 19.9], [3.9, 9.4, 24.452], [0.98, 2.423, 19.372], [5.369, 5.901, 23.054], [5.054, 7.65, 24.873], [6.635, 4.166, 21.266], [2.642, 9.4, 22.869], [2.119, 5.861, 17.019], [4.306, 6.158, 19.461], [10.484, 4.263, 18.986], [5.525, 8.476, 14.642], [7.86, 7.649, 24.813], [7.147, 7.667, 21.01], [1.421, 4.218, 21.187], [1.237, 7.653, 23.354], [1.809, 9.571, 19.09], [2.609, 0.65, 24.823], [2.851, 9.451, 20.805], [1.96, 7.637, 21.199], [3.906, 5.9, 24.45], [6.606, 0.562, 21.197], [6.489, 4.152, 23.347], [1.401, 0.565, 21.212], [10.301, 7.653, 24.877], [5.056, 4.151, 24.874], [2.612, 7.653, 24.825], [9.096, 0.912, 20.564], [9.967, 5.936, 17.097], [9.149, 9.4, 24.444], [2.646, 5.904, 22.868], [0.118, 2.402, 23.056], [5.365, 9.402, 23.057], [3.882, 0.827, 20.851], [9.151, 2.401, 24.445], [5.145, 0.65, 19.303], [2.503, 9.527, 17.057], [5.052, 0.651, 24.876], [2.622, 2.465, 20.668], [7.859, 0.653, 24.809], [10.299, 0.651, 24.873], [0.269, 0.46, 19.422], [9.771, 9.07, 19.971], [7.862, 4.154, 24.822], [6.831, 5.571, 18.871], [6.482, 0.652, 23.344], [7.892, 2.409, 22.861], [7.994, 9.551, 20.759], [0.121, 5.903, 23.06], [10.303, 4.15, 24.875], [9.572, 6.095, 19.776], [1.235, 0.652, 23.352], [9.15, 5.899, 24.447], [9.389, 0.298, 17.914], [4.444, 10.28, 17.518], [6.485, 7.652, 23.343], [1.513, 5.855, 18.996], [2.716, 5.781, 20.684], [9.162, 3.328, 17.77], [3.794, 2.253, 18.752], [2.644, 2.398, 22.87], [7.843, 5.714, 20.649], [5.366, 2.402, 23.056], [7.713, 2.415, 20.738], [8.498, 8.397, 17.347], [6.498, 6.745, 13.973], [6.474, 2.479, 14.31], [5.42, 0.261, 15.044], [3.851, 2.164, 15.366], [2.632, 2.501, 17.01], [8.799, 3.61, 14.829], [2.338, 0.947, 13.22], [3.443, 7.562, 16.94], [9.571, 7.505, 15.622], [4.751, 5.655, 14.439], [10.265, 7.605, 18.583], [1.386, 0.788, 17.185], [5.471, 7.706, 18.262], [0.891, 8.137, 16.879], [1.155, 3.948, 17.057], [9.051, 3.841, 20.426], [3.263, 9.458, 12.412], [3.359, 7.632, 14.289], [3.9, 4.01, 20.59], [9.869, 1.781, 16.092], [7.441, 0.201, 16.269], [7.679, 4.12, 12.512], [6.172, 3.914, 16.984], [0.436, 4.522, 13.955], [8.024, 4.839, 16.888], [7.022, 9.885, 18.851], [1.813, 6.001, 15.046], [0.461, 0.774, 11.884], [5.046, 3.844, 15.273], [6.306, 2.382, 19.281]]}, "structure_after_r2SCAN": {"cell_angstrom": [10.5, 10.5, 30.0], "elements": "O O O O O O O O Si O Si O O O Si O Si O O Si O Si O O Si Si Si O O O Si O O O Si O Si O O O Si O O O O O O O O Si Si Si Si O Si O O O O Si O O Si O Si O Si O O O Si Si Hf O O Hf Hf O O O O Hf O O O O O Hf O Hf O O O O Hf O O Hf O Hf O Hf O O O O O O Hf O O O O Hf Hf Hf O Hf O O Hf O O O Hf O Hf O O O Hf Hf O O Hf O Hf O O O Hf O Hf O In O La O In O La O In O In O La O O O O La O La O O O La In O O O In O", "tags": "001010101101101100101000000111100101010101101000101000101111001110101011212122221212212111121121211212122211222212112122112122122122112111121211111111111111111111111111111111", "positions_angstrom": [[5.346, 7.885, 5.442], [6.791, 5.822, 5.843], [7.563, 10.021, 10.382], [0.037, 2.566, 6.658], [6.277, 6.271, 11.877], [3.437, 4.273, 8.077], [9.838, 8.912, 13.939], [1.665, 0.792, 5.69], [4.028, 8.596, 11.28], [7.34, 4.878, 9.901], [1.586, 2.216, 6.452], [9.64, 6.457, 13.395], [8.642, 1.741, 12.802], [2.336, 8.826, 7.188], [7.635, 0.874, 9.511], [1.654, 3.419, 9.776], [7.77, 0.373, 6.291], [4.191, 5.452, 5.819], [0.942, 2.33, 14.4], [1.474, 7.513, 7.665], [5.361, 3.817, 11.29], [8.383, 5.905, 6.112], [7.542, 0.557, 7.886], [5.347, 9.317, 7.639], [9.937, 8.491, 5.902], [5.214, 8.133, 8.753], [2.143, 9.734, 5.827], [1.238, 5.457, 11.362], [5.595, 8.779, 11.756], [4.014, 8.664, 9.672], [9.736, 1.708, 11.553], [5.153, 6.782, 7.838], [8.458, 3.424, 7.978], [2.91, 9.837, 14.913], [2.932, 2.97, 8.892], [4.656, 1.398, 12.216], [5.375, 6.476, 6.241], [8.26, 8.107, 11.875], [8.534, 5.994, 7.737], [3.13, 7.162, 11.478], [9.028, 3.075, 6.48], [7.675, 6.381, 15.464], [9.96, 4.921, 9.565], [8.937, 9.77, 5.992], [0.477, 7.926, 11.609], [9.098, 7.178, 5.366], [3.725, 9.862, 5.386], [1.899, 6.135, 6.885], [9.006, 1.585, 10.087], [8.52, 4.809, 8.848], [8.068, 9.863, 17.283], [2.922, 4.879, 6.646], [5.168, 9.394, 6.01], [10.449, 7.977, 7.357], [7.821, 2.987, 13.508], [0.84, 8.941, 5.123], [6.569, 7.846, 9.591], [10.354, 3.292, 11.637], [6.41, 1.773, 10.05], [0.536, 4.248, 10.519], [6.382, 10.398, 5.577], [2.355, 1.893, 7.839], [1.594, 6.999, 10.882], [3.932, 2.216, 9.84], [6.63, 4.812, 11.357], [8.192, 1.866, 5.783], [5.126, 2.235, 10.943], [2.261, 3.598, 5.854], [1.598, 7.204, 9.274], [8.988, 4.465, 5.628], [9.702, 7.917, 12.666], [7.031, 8.615, 10.941], [3.948, 2.326, 24.156], [3.759, 4.56, 17.031], [2.659, 4.079, 24.526], [5.152, 4.119, 18.576], [1.283, 4.078, 23.056], [0.161, 9.329, 22.759], [7.94, 5.822, 22.565], [7.935, 9.323, 22.564], [4.607, 9.014, 19.603], [3.945, 9.326, 24.156], [1.018, 2.353, 19.1], [5.414, 5.827, 22.758], [5.099, 7.576, 24.577], [6.656, 4.096, 20.968], [2.687, 9.327, 22.573], [2.156, 5.821, 16.795], [4.359, 6.081, 19.201], [10.523, 4.196, 18.742], [5.559, 8.446, 14.58], [7.905, 7.575, 24.517], [7.172, 7.599, 20.72], [1.454, 4.153, 20.891], [1.282, 7.579, 23.058], [1.814, 9.472, 18.83], [2.654, 0.577, 24.527], [2.887, 9.375, 20.517], [1.99, 7.564, 20.919], [3.951, 5.826, 24.154], [6.638, 0.494, 20.916], [6.534, 4.078, 23.051], [1.436, 0.494, 20.924], [10.346, 7.579, 24.581], [5.101, 4.077, 24.578], [2.657, 7.579, 24.529], [9.118, 0.845, 20.271], [10.03, 5.846, 16.855], [9.194, 9.326, 24.148], [2.691, 5.83, 22.572], [0.163, 2.329, 22.76], [5.41, 9.329, 22.761], [3.911, 0.748, 20.572], [9.195, 2.328, 24.149], [5.166, 0.584, 19.022], [2.529, 9.469, 16.82], [5.097, 0.578, 24.58], [2.658, 2.385, 20.38], [7.904, 0.579, 24.513], [10.344, 0.578, 24.577], [0.298, 0.398, 19.143], [9.804, 9.005, 19.731], [7.906, 4.08, 24.526], [6.879, 5.505, 18.586], [6.527, 0.578, 23.048], [7.937, 2.336, 22.565], [8.016, 9.481, 20.474], [0.166, 5.83, 22.764], [10.348, 4.076, 24.579], [9.609, 6.029, 19.532], [1.28, 0.578, 23.056], [9.195, 5.826, 24.151], [9.394, 0.2, 17.668], [4.464, 10.232, 17.24], [6.529, 7.578, 23.047], [1.544, 5.827, 18.756], [2.768, 5.71, 20.412], [9.208, 3.219, 17.554], [3.802, 2.185, 18.472], [2.689, 2.324, 22.574], [7.875, 5.646, 20.369], [5.411, 2.329, 22.76], [7.748, 2.345, 20.444], [8.496, 8.308, 17.157], [6.535, 6.742, 13.849], [6.447, 2.48, 14.132], [5.436, 0.249, 14.802], [3.804, 2.126, 15.101], [2.581, 2.413, 16.752], [8.767, 3.576, 14.715], [2.367, 0.972, 13.075], [3.475, 7.52, 16.7], [9.562, 7.456, 15.472], [4.798, 5.643, 14.288], [10.364, 7.536, 18.392], [1.35, 0.698, 16.974], [5.528, 7.629, 17.963], [0.926, 8.06, 16.645], [1.201, 3.93, 16.817], [9.079, 3.784, 20.177], [3.178, 9.472, 12.264], [3.407, 7.585, 14.122], [3.926, 3.928, 20.323], [9.787, 1.619, 15.819], [7.496, 0.107, 15.986], [7.696, 4.168, 12.416], [6.203, 3.781, 16.768], [0.39, 4.508, 13.936], [8.049, 4.742, 16.7], [7.021, 9.83, 18.573], [1.874, 5.967, 14.827], [0.443, 0.736, 11.801], [5.005, 3.818, 15.105], [6.326, 2.303, 19.012]]}, "run_times": ["melt and quench of 2 cells with the learned potential PET-MAD, 64 runs (174 atoms): 2,218 to 4,965 s each on 4 vCPUs (AMD EPYC, Intel Xeon).", "r²SCAN relaxation, 128 runs (174 atoms): 149 to 1,180 s each on 16 vCPUs (AMD EPYC, Intel Xeon).", "HSE06 single point, 4 runs (174 atoms): 470 to 795 s each on 16 vCPUs (AMD EPYC, Intel Xeon)."]}